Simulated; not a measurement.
{"formula": "Ag3BO3", "space_group": "R-3c", "property": "refractive index and optical absorption", "method": {"name": "r²SCAN by independent particles, moved to HSE06's gap, without excitons, local fields, phonons or spin–orbit coupling", "program": "dft", "known_error": "In our tests on 54 crystals with direct gaps over 1.2 eV, it missed the refractive index measured below the gap by 3% on average, while Abbe numbers were about a quarter too high, and absorption near the edge was often only half the measured."}, "notes": ["Local fields, which are strong in a molecule or a molecular ion, would lower the index most along its bonds, and can halve the birefringence.", "The onsets share the error of HSE06's gap. In our tests on 80 compounds of Cu or Ag, HSE06 missed the measured gap by 0.35 eV on average, and was usually too narrow.", "The remaining notes are on the crystal's structure and ground state.", "r²SCAN puts Cu's and Ag's filled d levels too high, so such a compound's gap is typically 0.8 to 1.5 eV too narrow, and can close."], "structure": {"cell": {"a": 9.93, "c": 13.399}, "sites": [["Ag", "36f", 0.0025, 0.4945, 0.1232], ["B", "12c", 0, 0, 0.1252], ["O", "36f", 0.0093, 0.143, 0.1247]], "relaxed_in": "r²SCAN", "starting_structure": "a measured one from the Crystallography Open Database"}, "values": {"refractive_index_at_long_wavelengths": 2.15, "electronic_permittivity": 4.61, "refractive_index_at_589_nm": 2.24, "refractive_index_at_589_nm_by_polarisation": {"across c": 2.28, "along c": 2.15}, "birefringence_at_long_wavelengths": 0.115, "birefringence_at_589_nm": 0.132, "abbe_number": null, "onset_of_direct_absorption_at_1_per_μm_eV": 3.08, "onset_above_band_gap_eV": 0.87, "onset_of_direct_absorption_at_10_per_μm_eV": 3.95, "direct_absorption_at_589_nm_per_μm": 0, "efficiency_of_an_ideal_solar_cell_0.5_μm_thick_by_direct_absorption_percent": 4.8}, "ground_state": {"method": "r²SCAN", "program": "dft", "energy_above_hull_meV_per_atom": 0, "magnetic_order": "none"}, "notes_on_the_results": {"notes": ["Every transition is moved up by 1.01 eV, which makes the least direct gap 2.35 eV, as in HSE06. The band gap in HSE06 is 2.21 eV, and without phonons nothing is absorbed between the two.", "The transition across r²SCAN's least direct gap, at Γ, is forbidden or nearly so: its Kane energy 2|p|²/m is under 0.01 eV. The first transition at that point whose mean Kane energy is 1 eV or more lies 1.67 eV higher.", "Direct absorption that is under 1 per μm, but can still matter in a thick piece, begins at the least direct gap of 2.35 eV.", "Some polarisation reaches 1 per μm at 2.91 eV, and at 3.17 eV all of them do, a spread of 0.26 eV. By axis, it is first reached at 3.17 eV across c and 2.91 eV along c.", "Up to 9 eV, the mean ε₂, smoothed, has peaks of 5.0 at 5.9 eV and 4.3 at 7.8 eV.", "The mean index rises by 0.0826 from 656 to 486 nm, for an Abbe number of 15.0, which doesn't count, since the crystal absorbs at or near those wavelengths.", "Sunlight (AM1.5G) offers 10.4 mA/cm² above the band gap of 2.21 eV, of which a film 500 nm thick on a mirror, with no reflection at its front, absorbs 2.8 by direct transitions. With only the radiative loss of a perfect absorber with that gap, a film's efficiency would be 4.8%."]}, "run_times": {"this_property": ["HSE06 single point with band energies (28 atoms, 50 k-points, bands at 3 k-points): 73 s on 16 vCPUs (AMD EPYC).", "r²SCAN single point with independent-particle optics, 2 runs (28 atoms, 54 k-points): 29 s (1 k-point for the optics, 36 empty bands) and 46 min (83 empty bands) on 4 vCPUs (AMD EPYC).", "Together these used 3.4 vCPU-hours."]}}